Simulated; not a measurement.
{"formula": "Ba3La3MgTe8", "space_group": "R-3m", "property": "relaxed structure and formation energy", "method": {"name": "r²SCAN+rVV10", "program": "dft"}, "notes": ["A learned potential took the relaxation's first steps, and DFT finished it. No distortion of lower symmetry was looked for, except any that an order of spins or orbitals brings, so the crystal may be unstable against one.", "The values with spin–orbit coupling rest on a further run, with no atom moved. All the others leave it out.", "The hull is built from a list of measured and predicted phases of these elements, in the same method. Most of those were relaxed by a learned potential and then loosely by DFT, which in a few left the potential's cell as it was.", "The states at the Fermi level are averaged over about 0.1 eV.", "A label such as Te1 counts that element's sites, in the structure's order.", "The formation energy is relative to bcc Ba, double hcp La, hcp Mg and trigonal Te.", "Our list of phases has no other structure of this formula, so none was compared."], "values": {"formation_energy_eV_per_atom": -1.781, "energy_above_hull_meV_per_atom": 82, "cohesive_energy_eV_per_atom": 4.53, "band_gap_eV": 0.0, "states_at_fermi_level_per_eV_per_atom": 0.27, "unenhanced_sommerfeld_coefficient_mJ_per_K2_per_mol_of_atoms": 0.65, "density_g_per_cm3": 5.26, "volume_Å3_per_atom": 39.4, "magnetic_order": "none", "formation_energy_with_spin_orbit_eV_per_atom": -1.775, "band_gap_with_spin_orbit_eV": 0.0, "states_at_fermi_level_with_spin_orbit_per_eV_per_atom": 0.27, "dimensions_of_bonding": 3, "is_polar": false, "nearest_neighbours_Å": {"Mg–Te": 3.1, "La–Te": 3.23, "Ba–Te": 3.43}, "neighbours": {"Ba": "6 Te (2 at 3.43 and 4 at 3.46 Å) [BaTe₆ octahedron, angles 80 to 100°]", "La": "6 Te (4 at 3.23 and 2 at 3.24 Å) [LaTe₆ octahedron, angles 84 to 96°]", "Mg": "6 Te at 3.10 Å [MgTe₆ octahedron]", "Te1": "3 La at 3.24 Å and 3 Ba at 3.43 Å", "Te2": "1 Mg at 3.10 Å, 2 La at 3.23 Å and 2 Ba at 3.46 Å"}, "lowest_mixture_of_other_formulas": [{"formula": "BaLa2Te4", "space_group": "I-42d", "share_of_atoms": 0.7, "formation_energy_eV_per_atom": -1.958, "structure_is_by_analogy": true}, {"formula": "Ba2MgTe3", "space_group": "Pnma", "share_of_atoms": 0.2, "formation_energy_eV_per_atom": -1.759, "structure_is_from": "Alexandria"}, {"formula": "BaTe", "space_group": "Fm-3m", "share_of_atoms": 0.067, "formation_energy_eV_per_atom": -2.114, "structure_is_from": "the Materials Project"}, {"formula": "Mg", "share_of_atoms": 0.033}], "energy_above_that_mixture_meV_per_atom": 82}, "structure": {"cell": {"a": 9.252, "c": 23.919}, "sites": [["Ba", "9d", 0.5, 0, 0.5], ["La", "9e", 0.5, 0, 0], ["Mg", "3a", 0, 0, 0], ["Te", "6c", 0, 0, 0.2564], ["Te", "18h", 0.1604, 0.8396, 0.0725]], "relaxed_in": "r²SCAN+rVV10", "before_relaxation": {"source": "a calculated one from the Alexandria database", "space_group": "R-3m", "cell": {"a": 9.317, "c": 24.119}, "sites": [["Ba", "9d", 0.5, 0, 0.5], ["La", "9e", 0.5, 0, 0], ["Mg", "3a", 0, 0, 0], ["Te", "6c", 0, 0, 0.257], ["Te", "18h", 0.1603, 0.8397, 0.0716]]}}, "notes_on_the_results": {"notes": ["Through its 6 Te, Ba shares edges with 4 Ba, 4 La and 2 Mg, and corners with 6 La. Through its 6 Te, La shares edges with 4 Ba, 4 La and 2 Mg, and corners with 6 Ba. Through its 6 Te, Mg shares edges with 6 Ba and 6 La.", "No lower state came from starting with parallel spins.", "Its Fermi level lies about 0.4 eV above a gap of about 1.3 eV, with 1 electron between them for every 15 atoms."], "on_the_method": {"known_error": "On compounds with a large volume per atom in our tests, it missed measured formation enthalpies by 0.06 eV per atom and volumes by 1.7% on average. Its competing phases and elements may have used any of our builds. Put on one zero, their energies agreed within 0.13 meV per atom in nine of ten, but about one magnetic run in fifty ended in another state."}}, "run_times": {"relaxation_and_ground_state": ["The learned potential PET-MAD, first guess at the structure, which DFT may not use (15 atoms): 9 s on 4 vCPUs (AMD EPYC).", "r²SCAN+rVV10 single point, 2 runs (15 atoms): 14 s (4×4×4 k-mesh, light settings) and 53 s (16 k-points, spin-polarised) on 4 vCPUs (Intel Xeon).", "r²SCAN+rVV10 single point, 2 runs (15 atoms, 4×4×4 k-mesh, spin-polarised, light settings): 10 to 20 s each on 16 vCPUs (Intel Xeon).", "r²SCAN+rVV10 relaxation, 2 runs (15 atoms): 25 s (196 k-points, 2 steps) and 30 s (4×4×4 k-mesh, 6 steps) on 16 vCPUs (Intel Xeon).", "r²SCAN+rVV10 single point with band energies (15 atoms, 108 k-points, bands at 60 k-points): 45 s on 16 vCPUs (Intel Xeon).", "r²SCAN+rVV10 single point with density of states (15 atoms, 50 k-points, 400-point k-mesh for the density of states): 20 s on 16 vCPUs (Intel Xeon).", "r²SCAN+rVV10+SOC single point with density of states (15 atoms, 50 k-points, 400-point k-mesh for the density of states): 39 s on 16 vCPUs (AMD EPYC).", "Together these used 55 vCPU-minutes."]}}